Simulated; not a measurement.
{"formula": "LaNi2As2", "space_group": "P4/nmm", "property": "shifts of the vibrations at Γ with pressure", "method": {"name": "harmonic modes at Γ, from force constants by perturbation theory in r²SCAN, in cells with 2% less and more volume, with the shape and atoms relaxed", "program": "The DFT code, with our own scripts for the modes and their slopes", "known_error": "In our only test on a metal, Sb, the slope was nearly twice the measured one, while in 14 insulators without moments, half of 62 measured slopes, all under 10 cm⁻¹ per GPa, were met within 0.4."}, "notes": ["A Grüneisen parameter is −d ln ν/d ln V, and a slope is that times the frequency over the bulk modulus, both at zero pressure and 0 K.", "Under 50 cm⁻¹ neither a Grüneisen parameter nor a slope counts as a value, since a small error in the forces can change them much.", "In our tests, two codes' Grüneisen parameters differed by up to 0.15 for lines above 170 cm⁻¹, and mostly by up to 0.4 for those from 90 to 150, and none under 90 was compared. For a line near 90 cm⁻¹ that pressure softens fast, they were −5.9 and −4.4.", "In our tests on 20 non-magnetic metals in r²SCAN, 1.5 times the k-points along each axis changed the highest line's Grüneisen parameter by 3% or less in 18, and by 10 and 14% in the other two.", "The k-points can move a metal's low modes far: in our tests a denser mesh raised one by half in one metal, and made a large imaginary one real in another.", "The remaining notes are on the crystal's structure and ground state.", "A real form can lie above another if it is made at high pressure or temperature. DFT can also misrank two forms, as r²SCAN puts rutile above anatase, and hcp Co above bcc."], "caution": "Some of these results are doubtful; see the notes after them.", "structure": {"origin_choice": 2, "cell": {"a": 4.25, "c": 9.428}, "sites": [["La", "2c", 0.25, 0.25, 0.2468], ["Ni", "2a", 0.75, 0.25, 0], ["Ni", "2c", 0.25, 0.25, 0.6149], ["As", "2b", 0.75, 0.25, 0.5], ["As", "2c", 0.25, 0.25, 0.8721]], "relaxed_in": "r²SCAN", "starting_structure": "a calculated one from the Materials Project"}, "values": {"highest_mode_slope_cm-1_per_GPa": 4.0, "highest_mode_gruneisen_parameter": 1.98, "least_gruneisen_parameter_of_modes_from_50_cm-1": 0.9, "modes": [{"frequency_cm-1": 39, "symmetry": "Eg", "allowed_in": "Raman", "gruneisen_parameter": null, "slope_cm-1_per_GPa": null, "kinetic_energy_and_motion": "Ni 75%, As 23%"}, {"frequency_cm-1": 94, "symmetry": "Eu", "allowed_in": "infrared", "gruneisen_parameter": 1.6, "slope_cm-1_per_GPa": 1.2, "kinetic_energy_and_motion": "As 50%, Ni 48%"}, {"frequency_cm-1": 95, "symmetry": "Eg", "allowed_in": "Raman", "gruneisen_parameter": 2.5, "slope_cm-1_per_GPa": 2.0, "kinetic_energy_and_motion": "La 91%"}, {"frequency_cm-1": 116, "symmetry": "A1g", "allowed_in": "Raman", "gruneisen_parameter": 2.2, "slope_cm-1_per_GPa": 2.0, "kinetic_energy_and_motion": "La 99%"}, {"frequency_cm-1": 124, "symmetry": "Eu", "allowed_in": "infrared", "gruneisen_parameter": 2.5, "slope_cm-1_per_GPa": 2.5, "kinetic_energy_and_motion": "La 60%, Ni 30%"}, {"frequency_cm-1": 132, "symmetry": "A2u", "allowed_in": "infrared", "gruneisen_parameter": 2.1, "slope_cm-1_per_GPa": 2.3, "kinetic_energy_and_motion": "La 58%, Ni 24%, As 19%"}, {"frequency_cm-1": 135, "symmetry": "Eg", "allowed_in": "Raman", "gruneisen_parameter": 0.9, "slope_cm-1_per_GPa": 1.0, "kinetic_energy_and_motion": "Ni 54%, As 45%"}, {"frequency_cm-1": 154, "symmetry": "B1g", "allowed_in": "Raman", "gruneisen_parameter": 2.2, "slope_cm-1_per_GPa": 2.8, "kinetic_energy_and_motion": "Ni 97%"}, {"frequency_cm-1": 156, "symmetry": "A2u", "allowed_in": "infrared", "gruneisen_parameter": 2.4, "slope_cm-1_per_GPa": 3.0, "kinetic_energy_and_motion": "Ni 60%, As 35%"}, {"frequency_cm-1": 169, "symmetry": "B1g", "allowed_in": "Raman", "gruneisen_parameter": 1.5, "slope_cm-1_per_GPa": 2.1, "kinetic_energy_and_motion": "As 97%"}, {"frequency_cm-1": 181, "symmetry": "A1g", "allowed_in": "Raman", "gruneisen_parameter": 1.38, "slope_cm-1_per_GPa": 2.0, "kinetic_energy_and_motion": "Ni 54%, As 46%"}, {"frequency_cm-1": 183, "symmetry": "Eu", "allowed_in": "infrared", "gruneisen_parameter": 2.53, "slope_cm-1_per_GPa": 3.8, "kinetic_energy_and_motion": "As 63%, Ni 34%; stretches Ni–As"}, {"frequency_cm-1": 200, "symmetry": "Eg", "allowed_in": "Raman", "gruneisen_parameter": 2.41, "slope_cm-1_per_GPa": 3.9, "kinetic_energy_and_motion": "As 74%, Ni 21%; stretches Ni–As"}, {"frequency_cm-1": 215, "symmetry": "A2u", "allowed_in": "infrared", "gruneisen_parameter": 2.27, "slope_cm-1_per_GPa": 4.0, "kinetic_energy_and_motion": "As 59%, Ni 41%; stretches Ni–As"}, {"frequency_cm-1": 221, "symmetry": "Eu", "allowed_in": "infrared", "gruneisen_parameter": 1.9, "slope_cm-1_per_GPa": 3.4, "kinetic_energy_and_motion": "Ni 59%, As 41%; stretches Ni–As"}, {"frequency_cm-1": 229, "symmetry": "A1g", "allowed_in": "Raman", "gruneisen_parameter": 2.52, "slope_cm-1_per_GPa": 4.7, "kinetic_energy_and_motion": "As 54%, Ni 46%; stretches Ni–As"}, {"frequency_cm-1": 236, "symmetry": "A2u", "allowed_in": "infrared", "gruneisen_parameter": 1.72, "slope_cm-1_per_GPa": 3.3, "kinetic_energy_and_motion": "As 50%, Ni 46%; stretches Ni–As"}, {"frequency_cm-1": 247, "symmetry": "Eg", "allowed_in": "Raman", "gruneisen_parameter": 1.98, "slope_cm-1_per_GPa": 4.0, "kinetic_energy_and_motion": "As 55%, Ni 44%; stretches Ni–As"}], "bulk_modulus_GPa": 124, "percent_change_of_axes_for_1_percent_of_volume": {"a": 0.34, "c": 0.32}}, "ground_state": {"method": "r²SCAN", "program": "dft", "energy_above_hull_meV_per_atom": 10, "magnetic_order": "none"}, "notes_on_the_results": {"notes": ["If it's really a metal, free electrons largely hide the infrared lines.", "A separate calculation of its harmonic spectrum, by frozen waves, found no imaginary mode at its own wavevectors.", "The remaining notes are on the crystal's structure and ground state.", "The crystal lies 10 meV per atom above another structure of this formula, one from our own calculations in space group Pnma."]}, "run_times": {"this_property": ["r²SCAN relaxation in a fixed cell, 5 runs (10 atoms, 512 k-points): from 12 s (1 step) to 20 s (5 steps) on 16 vCPUs (AMD EPYC), summing to 73 s.", "r²SCAN DFPT Γ-point phonons with their ground state, 3 runs (10 atoms, 512 k-points): 7.4 to 10 min each on 16 vCPUs (AMD EPYC), summing to 27 min.", "Together these used 7.5 vCPU-hours."]}}